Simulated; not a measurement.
{"formula": "CaCuAs", "space_group": "P6_3/mmc", "property": "Seebeck coefficient against doping and temperature", "of": {"carriers": "holes"}, "method": {"name": "Boltzmann equation at a constant relaxation time, on r²SCAN's bands with spin–orbit coupling", "program": "The DFT code and BoltzTraP2 26.3.1", "known_error": "In our tests on six undoped semimetals at 300 K, it had the wrong sign in four, and missed the measured coefficients by 9 to 177 μV/K. In later tests with the DFT code on ScAs and WSi₂, whose bands overlap by over 1 eV, it had the right signs, and missed their small coefficients by up to 7 μV/K. In our tests on 18 doped crystals with gaps under 1 eV in r²SCAN, it missed 76 measured coefficients by 24 μV/K in the median, and nine in ten by under 100."}, "notes": ["BoltzTraP2 interpolated the bands from 206 k-points that symmetry leaves distinct, and misses further points near the edges by about 3 meV.", "The undoped values hang on the gap, and the coefficient above all on the assumption that electrons and holes have the same relaxation time.", "Each mass is that of one parabolic band with as many holes and the same conductivity or Seebeck coefficient. Those are of the holes alone, and count the undoped crystal's own among them.", "The values without an axis are for grains of all orientations side by side.", "While one sign of carrier conducts, the coefficient depends on how the relaxation time changes with energy, and not on its length. The second set of values has scattering in proportion to the density of states, which in doped crystals missed measurements by more, nearly always falling short, and sometimes had the wrong sign.", "Doping only moves the Fermi level in the static crystal's bands, which is crude at 10²¹ per cm³. Phonon drag and polarons are left out, and whether the crystal can be so doped or so heated isn't calculated."], "caution": "Some of these results are doubtful; see the notes after them.", "values": {"net_doping_per_cm3": [1e+18, 1e+19, 1e+20, 1e+21], "seebeck_coefficient_microvolt_per_K": {"300 K": [97, 142, 57, null], "600 K": [60, 87, 104, null], "900 K": [48, 59, 109, null]}, "seebeck_coefficient_with_scattering_by_density_of_states_microvolt_per_K": {"300 K": [124, 73, 26, null], "600 K": [110, 103, 53, null], "900 K": [101, 99, 72, null]}, "seebeck_coefficient_by_axis_microvolt_per_K": {"a": {"300 K": [132, 145, 57, null], "600 K": [99, 117, 106, null], "900 K": [85, 92, 119, null]}, "c": {"300 K": [-134, 106, 53, null], "600 K": [-164, -112, 84, null], "900 K": [-167, -151, 7, null]}}, "conductivity_over_relaxation_time_1e18_per_ohm_m_s": {"300 K": [0.62, 1.4, 12, null], "600 K": [3.4, 3.8, 11, null], "900 K": [8.3, 8.5, 13, null]}, "conductivity_over_relaxation_time_by_axis_1e18_per_ohm_m_s": {"a": {"300 K": [0.8, 1.9, 16, null], "600 K": [4.4, 4.9, 16, null], "900 K": [11, 11, 18, null]}, "c": {"300 K": [0.25, 0.39, 2.9, null], "600 K": [1.5, 1.5, 2.8, null], "900 K": [3.6, 3.5, 3.6, null]}}, "undoped_seebeck_coefficient_microvolt_per_K": {"300 K": 71, "600 K": 56, "900 K": 47}, "undoped_seebeck_coefficient_with_scattering_by_density_of_states_microvolt_per_K": {"300 K": 132, "600 K": 110, "900 K": 102}, "undoped_seebeck_coefficient_by_axis_microvolt_per_K": {"a": {"300 K": 115, "600 K": 97, "900 K": 84}, "c": {"300 K": -184, "600 K": -169, "900 K": -169}}, "undoped_conductivity_over_relaxation_time_1e18_per_ohm_m_s": {"300 K": 0.58, "600 K": 3.4, "900 K": 8.3}, "undoped_conductivity_over_relaxation_time_by_axis_1e18_per_ohm_m_s": {"a": {"300 K": 0.74, "600 K": 4.3, "900 K": 11}, "c": {"300 K": 0.26, "600 K": 1.5, "900 K": 3.6}}, "undoped_carriers_of_each_sign_per_cm3": {"300 K": 3.2e+18, "600 K": 2.2e+19, "900 K": 5.8e+19}, "fermi_level_below_the_valence_band_top_eV": {"300 K": [0.02, 0.06, 0.23, null], "600 K": [0.07, 0.08, 0.21, null], "900 K": [0.12, 0.13, 0.21, null]}, "conductivity_mass_in_electron_masses": {"300 K": [0.2, 0.21, 0.24, null], "600 K": [0.23, 0.23, 0.25, null], "900 K": [0.26, 0.26, 0.27, null]}, "seebeck_mass_in_electron_masses": {"300 K": [0.26, 0.3, 0.42, null], "600 K": [0.37, 0.38, 0.42, null], "900 K": [0.42, 0.42, 0.44, null]}, "highest_power_factor_over_relaxation_time_1e10_W_per_m_K2_s": {"300 K": 4.1, "600 K": 12, "900 K": 22}, "doping_at_that_power_factor_per_cm3": {"300 K": 4e+19, "600 K": 1e+20, "900 K": 3e+20}, "seebeck_coefficient_at_that_power_factor_microvolt_per_K": {"300 K": 88, "600 K": 93, "900 K": 92}, "with_a_coefficient_of_at_least_100_microvolt_per_K": {"highest_power_factor_over_relaxation_time_1e10_W_per_m_K2_s": {"300 K": 4.1, "600 K": 12, "900 K": 21}, "doping_at_that_power_factor_per_cm3": {"300 K": 3e+19, "600 K": 1e+20, "900 K": 2e+20}, "seebeck_coefficient_at_that_power_factor_microvolt_per_K": {"300 K": 101, "600 K": 101, "900 K": 101}}, "gap_of_these_bands_eV": 0.08}, "structure": {"cell": {"a": 4.158, "c": 7.945}, "sites": [["Ca", "2a", 0, 0, 0], ["Cu", "2c", "1/3", "2/3", 0.25], ["As", "2d", "1/3", "2/3", 0.75]], "relaxed_in": "r²SCAN", "starting_structure": "a calculated one from the Materials Project"}, "ground_state": {"method": "r²SCAN", "program": "dft", "energy_above_hull_meV_per_atom": 0, "magnetic_order": "none"}, "notes_on_the_results": {"notes": ["The undoped crystal's own electrons and holes change the coefficient by 10 μV/K or more up to 10¹⁹ per cm³ at 300 K, up to 10¹⁹ at 600 K and up to 10²⁰ at 900 K, and the second set's often at heavier doping and lower temperature too. Those values hang on the gap, and on giving electrons and holes the same relaxation time. r²SCAN usually makes a gap too narrow. HSE06 gives these bands a gap of 0.48 eV.", "The bands have a gap of 0.08 eV, against a gap of 0.12 eV without spin–orbit coupling. A narrow gap or an overlap can change much with the method, and these results with it.", "Within 0.3 eV of their top, the valence bands have maxima at Γ (one valley) and at Γ (one valley, 0.08 eV lower).", "A null Seebeck coefficient at one doping is where the Fermi level would lie over 0.5 eV beyond the gap, which wasn't calculated.", "The highest power factor is sought among the dopings of 10¹⁷ to 10²¹ per cm³ that give the coefficient the carriers' own sign, and leave the Fermi level within 0.5 eV of the gap. At 300, 600 and 900 K its coefficient is under 100 μV/K in size, so the carriers' own conduction of heat would leave a poor thermoelectric.", "The remaining notes are on the crystal's structure and ground state.", "In r²SCAN, a gap as narrow as this crystal's is often half the real one, or less."]}, "run_times": {"this_property": ["r²SCAN+SOC single point with band energies, 3 runs (6 atoms, 196 k-points): from 11 s (bands at 36 k-points) to 17 s (bands at 117 k-points) on 16 vCPUs (AMD EPYC), summing to 42 s.", "r²SCAN+SOC single point with band energies (6 atoms, 196 k-points, bands at 6 k-points): 17 s on 4 vCPUs (AMD EPYC).", "BoltzTraP2, band interpolation and Boltzmann transport (6 atoms, 7 bands, 206 irreducible k-points): 16 s on 4 vCPUs (Intel Xeon).", "BoltzTraP2, band interpolation and search for valleys (6 atoms, 7 bands, 206 irreducible k-points): 14 s on 4 vCPUs (Intel Xeon).", "Together these used 14 vCPU-minutes."]}}